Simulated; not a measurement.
{"formula": "Cu2InAlTe4", "space_group": "I-4", "property": "shifts of the vibrations at Γ with pressure", "method": {"name": "harmonic modes at Γ, from force constants by displacements in r²SCAN+rVV10, in cells with 2% less and more volume, with the shape and atoms relaxed", "program": "The DFT code, with our own scripts for the modes and their slopes", "known_error": "In our tests on 14 insulators without moments, half of 62 measured slopes, all under 10 cm⁻¹ per GPa, were met within 0.4, and nine in ten within 1.1."}, "notes": ["A Grüneisen parameter is −d ln ν/d ln V, and a slope is that times the frequency over the bulk modulus, both at zero pressure and 0 K.", "In our tests, two codes' Grüneisen parameters differed by up to 0.15 for lines above 170 cm⁻¹, and mostly by up to 0.4 for those from 90 to 150, and none under 90 was compared. For a line near 90 cm⁻¹ that pressure softens fast, they were −5.9 and −4.4.", "Polar modes are taken at their transverse frequencies.", "The values leave out spin–orbit coupling.", "The remaining notes are on the crystal's structure and ground state.", "r²SCAN+rVV10 puts Cu's and Ag's filled d levels too high, so such a compound's gap is typically 0.6 to 1.1 eV too narrow, and can close.", "With spin–orbit coupling a gap in r²SCAN+rVV10 is usually too narrow, so it needn't be nearer the real one than the gap without."], "values": {"highest_mode_slope_cm-1_per_GPa": 7.6, "highest_mode_gruneisen_parameter": 1.39, "least_gruneisen_parameter_of_modes_from_50_cm-1": -1.6, "modes": [{"frequency_cm-1": 54, "symmetry": "E", "allowed_in": "Raman and infrared", "gruneisen_parameter": -1.6, "slope_cm-1_per_GPa": -1.5, "kinetic_energy_and_motion": "Te 54%, Cu 27%, In 17%"}, {"frequency_cm-1": 67, "symmetry": "B", "allowed_in": "Raman and infrared", "gruneisen_parameter": -0.1, "slope_cm-1_per_GPa": -0.2, "kinetic_energy_and_motion": "Te 43%, In 33%, Cu 23%"}, {"frequency_cm-1": 73, "symmetry": "E", "allowed_in": "Raman and infrared", "gruneisen_parameter": -0.6, "slope_cm-1_per_GPa": -0.7, "kinetic_energy_and_motion": "Te 60%, Cu 21%"}, {"frequency_cm-1": 81, "symmetry": "B", "allowed_in": "Raman and infrared", "gruneisen_parameter": -0.2, "slope_cm-1_per_GPa": -0.2, "kinetic_energy_and_motion": "Te 57%, Cu 34%"}, {"frequency_cm-1": 134, "symmetry": "A", "allowed_in": "Raman", "gruneisen_parameter": 1.5, "slope_cm-1_per_GPa": 3.7, "kinetic_energy_and_motion": "Te 100%"}, {"frequency_cm-1": 134, "symmetry": "A", "allowed_in": "Raman", "gruneisen_parameter": 1.6, "slope_cm-1_per_GPa": 3.9, "kinetic_energy_and_motion": "Te 100%"}, {"frequency_cm-1": 143, "symmetry": "E", "allowed_in": "Raman and infrared", "gruneisen_parameter": 2.4, "slope_cm-1_per_GPa": 6.2, "kinetic_energy_and_motion": "Cu 77%; stretches Cu–Te"}, {"frequency_cm-1": 146, "symmetry": "A", "allowed_in": "Raman", "gruneisen_parameter": 1.4, "slope_cm-1_per_GPa": 3.8, "kinetic_energy_and_motion": "Te 100%"}, {"frequency_cm-1": 155, "symmetry": "B", "allowed_in": "Raman and infrared", "gruneisen_parameter": 2.2, "slope_cm-1_per_GPa": 6.2, "kinetic_energy_and_motion": "Cu 63%, Te 25%; stretches Cu–Te"}, {"frequency_cm-1": 167, "symmetry": "E", "allowed_in": "Raman and infrared", "gruneisen_parameter": 2.6, "slope_cm-1_per_GPa": 7.9, "kinetic_energy_and_motion": "Cu 52%, Te 46%; stretches Cu–Te"}, {"frequency_cm-1": 168, "symmetry": "B", "allowed_in": "Raman and infrared", "gruneisen_parameter": 2.2, "slope_cm-1_per_GPa": 6.7, "kinetic_energy_and_motion": "Cu 42%, Te 40%, In 17%; stretches Cu–Te"}, {"frequency_cm-1": 173, "symmetry": "E", "allowed_in": "Raman and infrared", "gruneisen_parameter": 1.66, "slope_cm-1_per_GPa": 5.2, "kinetic_energy_and_motion": "Te 50%, In 45%"}, {"frequency_cm-1": 183, "symmetry": "B", "allowed_in": "Raman and infrared", "gruneisen_parameter": 2.02, "slope_cm-1_per_GPa": 6.7, "kinetic_energy_and_motion": "Te 57%, Cu 21%, In 21%; stretches Cu–Te"}, {"frequency_cm-1": 296, "symmetry": "B", "allowed_in": "Raman and infrared", "gruneisen_parameter": 1.26, "slope_cm-1_per_GPa": 6.7, "kinetic_energy_and_motion": "Al 87%; stretches Al–Te"}, {"frequency_cm-1": 303, "symmetry": "E", "allowed_in": "Raman and infrared", "gruneisen_parameter": 1.39, "slope_cm-1_per_GPa": 7.6, "kinetic_energy_and_motion": "Al 88%; stretches Al–Te"}], "bulk_modulus_GPa": 55, "percent_change_of_axes_for_1_percent_of_volume": {"a": 0.33, "c": 0.33}}, "structure": {"cell": {"a": 6.106, "c": 12.182}, "sites": [["Cu", "2a", 0, 0, 0], ["Cu", "2c", 0, 0.5, 0.25], ["In", "2b", 0, 0, 0.5], ["Al", "2d", 0, 0.5, 0.75], ["Te", "8g", 0.2286, 0.2372, 0.1303]], "relaxed_in": "r²SCAN+rVV10", "starting_structure": "a calculated one, made by putting other elements into a structure from the Materials Project or the Crystallography Open Database and relaxing it with the learned potential PET-OMat"}, "ground_state": {"method": "r²SCAN+rVV10", "program": "dft", "energy_above_hull_meV_per_atom": 2, "magnetic_order": "none"}, "notes_on_the_results": {"notes": ["A separate calculation of its harmonic spectrum, by frozen waves, found no imaginary mode at its own wavevectors."]}, "run_times": {"this_property": ["r²SCAN+rVV10 relaxation in a fixed cell, 5 runs (8 atoms, 200 k-points): from 9 s (2 steps) to 14 s (1 step) on 16 vCPUs, summing to 58 s.", "r²SCAN+rVV10 finite-difference Γ-point phonons with their ground state, 4 runs (8 atoms): from 75 s (5×5×5 k-mesh) to 6.6 min (432 k-points) on 16 vCPUs, summing to 16 min.", "Together these used 4.6 vCPU-hours."]}}